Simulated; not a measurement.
{"formula": "OsOF5", "space_group": "Pnma", "property": "orbital make-up of the electronic states", "method": {"name": "r²SCAN+rVV10, with Löwdin's projections of the states", "program": "our DFT code", "known_error": "In our tests on 61 crystals, our DFT code and VASP agreed within 0.05 eV on a centre and 1 point on a share nine times in ten, but another choice of orbitals often changes a share by 10 to 60% of itself, and typically moves a centre by 0.1 eV, or by 0.3 for an early metal's d and 0.7 for a metal's p."}, "notes": ["Our DFT code projects the states on free atoms' orbitals, made orthogonal by Löwdin's method, and our own script averages over energy, so counts and shares are approximate.", "A shell's centre is the mean energy of the middle 80% of its filled states, over all its element's atoms, and its marks are the means around their 10% and 90% points. Its count includes its share of the bonds, so a formally empty shell has one too.", "What a shell has below the lowest energy that is counted, as in the 2s bands of N, O and F, is left out, so its count can be short.", "Energies are from the valence-band top, and states are counted down to −12 eV. A shell may have gaps between its marks, so its centre is a mean and needn't be a level. Weight in a distant band can pull a mark far out, and the centre too.", "The shares of the highest filled and the lowest empty state are means over any states that are degenerate with them. Those within 0.3 eV can differ, since a flatter band nearby can outweigh that state.", "The rest of the states lies in shells that aren't named, such as most elements' outer s, or in no orbital, as between the atoms. Most metals' empty p shells aren't projected on, so their neighbours' counts and shares take in part of that weight.", "These states are calculated without spin–orbit coupling, which would split Os 5d.", "The remaining notes are on the crystal's structure and ground state.", "Without a U, the gap in r²SCAN+rVV10 of a compound with moments on an open d shell can be several times too narrow.", "With spin–orbit coupling a gap in r²SCAN+rVV10 is usually too narrow, so it needn't be nearer the real one than the gap without.", "The magnetic orders were compared without spin–orbit coupling, which is strong on Os, and can change which is lowest.", "r²SCAN+rVV10 can choose the wrong magnetic order, or give one to a crystal that really has none."], "caution": "The crystal's structure or ground state is in some doubt; see the notes after the results.", "structure": {"cell": {"a": 9.076, "b": 8.363, "c": 4.815}, "sites": [["Os", "4c", 0.1148, 0.25, 0.0578], ["O", "4c", 0.0037, 0.25, 0.7835], ["F", "4c", 0.235, 0.25, 0.3766], ["F", "8d", 0.0112, 0.0935, 0.2485], ["F", "8d", 0.2421, 0.0951, 0.9282]], "relaxed_in": "r²SCAN+rVV10", "starting_structure": "a calculated one from the Materials Project"}, "values": {"filled_shells": {"Os 5d": {"electrons_per_atom": 4.6, "centre_eV": -6.45, "lower_mark_eV": -7.2, "upper_mark_eV": -2.1}, "O 2p": {"electrons_per_atom": 4.2, "centre_eV": -4.19, "lower_mark_eV": -7.0, "upper_mark_eV": -2.5}, "F 2p": {"electrons_per_atom": 5.4, "centre_eV": -3.64, "lower_mark_eV": -6.6, "upper_mark_eV": -2.2}}, "shares_within_0.3_eV_of_the_valence_band_top_percent": {"F 2p": 50, "Os 5d": 48, "the rest": 2}, "shares_within_0.3_eV_of_the_conduction_band_bottom_percent": {"Os 5d": 50, "F 2p": 27, "O 2p": 21, "the rest": 2}, "shares_of_the_highest_filled_state_percent": {"F 2p": 50, "Os 5d": 48, "the rest": 2}, "shares_of_the_lowest_empty_state_percent": {"Os 5d": 59, "F 2p": 38, "O 2p": 1, "the rest": 2}, "other_spins_edge_below_the_valence_band_top_eV": 2.04, "other_spins_edge_above_the_conduction_band_bottom_eV": 0.02, "top_and_bottom_have_opposite_spins": true}, "ground_state": {"method": "r²SCAN+rVV10", "program": "our DFT code", "energy_above_hull_meV_per_atom": 0, "magnetic_order": "ferromagnetic", "kind_of_order_is_decided_in_this_method": false}, "notes_on_the_results": {"notes": ["The remaining notes are on the crystal's structure and ground state.", "The magnetic order is undecided, since the lowest states are too close to rank with confidence.", "The gap depends on the order: in r²SCAN+rVV10 and on the same k-points, another state, with opposed spins and no net moment, has a gap that is 0.05 eV wider."]}, "run_times": {"this_property": ["Our DFT code, r²SCAN+rVV10 single point with density of states (28 atoms, 45 k-points, 504-point k-mesh for the density of states, spin-polarised): 2.2 min on 16 vCPUs (Intel Xeon)."]}}